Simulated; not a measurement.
{"material": "amorphous SiO₂/largely crystalline HfO₂ with an oxide layer of 75% Mo and 25% La", "family": "dipole layers between amorphous silica and largely crystalline hafnia", "design": {"dopant": "Mo", "codopant": "La", "share": 25}, "added_cations_1e14_per_cm2": {"La": 1.81, "Mo": 5.44}, "method": "Learned potentials made this structure. NEP89 quenched the two films, and PET-MAD relaxed them, and then, with every mass set to 25 u, melted the middle of the stack at 5000 K, held it at 3200 K for 4.5 ps, cooled it to 1400 K in 9 ps and then to 100 K, and relaxed it. r²SCAN at 500 eV (PAW, Γ point, dipole correction) then relaxed it for up to 12 steps, towards 0.12 eV/Å. Atoms tagged 0 stayed where the potentials put them, and those tagged 2 moved as one body. The undoped stacks' and crystalline oxides' values were calculated beforehand in the DFT code, with the same PAW files. A threshold shift is the vacuum step of a blank, which is the same stack with a layer of HfO₂, less this stack's.", "check_against_measurements": "This method missed its check: for six elements, differences between mean shifts were 0.32 V off, where 0.25 was allowed and predicting no change gives 0.44. That supports a large change's direction, and not its size. The other quantities are unchecked. No measured shift was compared for Mo.", "limits": "There is no silicon channel, gate metal or fixed charge, and the layer was put at the interface by hand. The potentials have no explicit long-range electrostatics. PET-MAD's energies favour large dipoles more than r²SCAN's do, so it probably exaggerates differences between layers. The slab's free faces can set its gap. The melt's height is fixed by an assumed volume for each oxide, which the added thickness mostly repeats.", "note": "This is one small glass. Its step scatters from glass to glass by 0.6 to 1.2 V, depending on the layer, so only the mean of many is a prediction. A state's shares are as the DFT code divides it among the atoms, and another division would give other shares.", "zero_of_the_shifts": "The blank only adds HfO₂ to HfO₂, which should shift nothing, yet its vacuum step lies 0.26 ± 0.05 V from that of the stack with no layer, for an unknown cause. So the zero of these shifts is unsure by about that much, and those from the blank were mostly more negative than the measured ones.", "threshold_shift_of_all_cells_V": {"mean": -0.326, "standard_error": 0.084, "cells": 125, "mean_from_the_stack_with_no_layer": -0.053}, "r2SCAN": {"vacuum_step_hafnia_less_silica_eV": -1.52, "slab_gap_eV": 2.174, "highest_filled_state_shares": {"Si": 0.04, "O": 0.94, "Hf": 0.0, "Mo": 0.0, "La": 0.02}, "lowest_empty_state_shares": {"Si": 0.0, "O": 0.38, "Hf": 0.04, "Mo": 0.58, "La": 0.01}, "threshold_shift_V": 0.147, "largest_force_left_eV_per_angstrom": 0.08, "dopants": {"La": {"effective_coordination_number": 5.39, "oxygen_bond_angstrom": 2.413, "share_of_its_oxygens_on_Si": 0.58, "share_of_its_oxygens_on_Hf": 0.25}, "Mo": {"effective_coordination_number": 4.41, "oxygen_bond_angstrom": 1.825, "share_of_its_oxygens_on_Si": 0.24, "share_of_its_oxygens_on_Hf": 0.55}}, "Si_O_Si_bridges": 40, "oxygens_on_one_Si": 16, "O_O_bonds": 0}, "structure_from_the_learned_potentials": {"cell_angstrom": [10.5, 10.5, 30.0], "elements": "Si Si Si O Si O Si O O O O Si Si Si Si O O Si O Si Si O O Si O Si O O Si O O Si O Si O Si Si O Si Si Si O O O O O O O O Si O O O O Si O O O O O O O O O O O O O O O O O O Hf Hf O O O O O O O O O Hf O O O O O O O O Hf O O O Hf O Hf O O Hf O Hf Hf Hf O O O Hf O O Hf Hf O O Hf O O Hf Hf O O O Hf Hf O O Hf Hf O Hf O O O O Hf Hf O O Hf O O O O O O O O Mo O O O O Mo O O Mo O O O La Mo O La Mo O O O O O Mo", "tags": "10111100011101110101110110100110100001000111000001010100100100000101011121111211211122212221211122121122112222222211222211212111121121211212122111111111111111111111111111111", "positions_angstrom": [[2.149, 3.799, 11.899], [4.583, 10.281, 5.972], [3.032, 7.436, 11.042], [6.71, 5.646, 12.073], [9.829, 10.121, 10.558], [8.514, 3.93, 9.914], [7.96, 3.932, 8.358], [3.571, 0.845, 5.215], [2.392, 4.998, 7.477], [8.804, 9.777, 11.754], [6.022, 6.844, 9.57], [5.583, 6.026, 10.916], [2.43, 1.911, 5.731], [2.371, 10.493, 10.961], [4.596, 3.114, 10.302], [2.947, 0.773, 9.689], [4.439, 0.126, 7.575], [2.13, 1.429, 13.584], [9.932, 1.533, 7.231], [7.806, 9.96, 13.025], [6.724, 5.099, 13.642], [9.056, 3.794, 12.437], [4.771, 2.489, 8.753], [0.756, 6.883, 13.27], [5.093, 4.643, 10.273], [3.667, 1.329, 8.377], [2.99, 6.576, 9.66], [2.744, 3.464, 5.303], [8.448, 7.494, 6.529], [10.279, 6.19, 16.711], [5.756, 4.522, 17.398], [3.612, 7.319, 6.26], [0.755, 0.214, 11.06], [7.721, 10.218, 5.791], [0.664, 5.128, 5.611], [2.115, 6.365, 8.308], [6.062, 6.389, 7.998], [6.867, 3.495, 13.959], [2.249, 4.91, 5.852], [8.604, 1.15, 8.084], [9.87, 1.815, 5.627], [2.934, 9.004, 10.73], [10.289, 8.701, 9.949], [9.972, 6.232, 12.482], [9.361, 3.34, 5.29], [0.924, 1.578, 5.162], [7.606, 2.42, 7.9], [9.434, 7.773, 7.807], [8.337, 8.736, 5.489], [9.908, 7.315, 9.243], [4.711, 6.505, 7.138], [2.974, 3.238, 10.646], [7.852, 10.403, 7.404], [5.326, 2.278, 11.427], [9.651, 4.77, 6.033], [9.295, 4.494, 7.606], [0.642, 6.337, 8.937], [6.132, 10.405, 5.446], [3.072, 6.178, 5.203], [6.277, 10.124, 12.792], [4.128, 8.732, 5.673], [7.008, 7.414, 7.223], [8.808, 6.131, 5.699], [6.715, 4.896, 7.988], [2.352, 7.602, 7.269], [8.925, 6.411, 10.16], [8.712, 0.802, 5.048], [1.792, 7.217, 12.075], [2.51, 1.845, 7.359], [9.092, 0.676, 9.558], [4.455, 6.946, 11.66], [8.507, 0.762, 13.843], [8.62, 1.67, 24.879], [5.515, 7.07, 20.643], [7.33, 10.297, 21.058], [3.809, 0.151, 18.47], [4.531, 8.657, 21.357], [8.59, 3.421, 22.925], [9.454, 5.11, 21.341], [5.773, 10.258, 19.857], [0.935, 8.656, 24.952], [2.036, 9.206, 20.641], [7.261, 4.156, 19.696], [5.405, 0.831, 16.242], [4.744, 5.159, 23.409], [8.623, 8.663, 24.888], [8.587, 10.41, 22.933], [9.416, 8.991, 16.486], [5.864, 3.412, 23.112], [3.374, 1.663, 24.891], [8.593, 6.921, 22.923], [7.252, 1.904, 21.063], [0.62, 6.915, 23.123], [1.941, 3.487, 20.139], [5.748, 2.198, 18.651], [9.434, 1.132, 16.223], [3.376, 8.654, 24.879], [7.334, 6.912, 24.505], [4.6, 1.658, 21.322], [10.0, 5.167, 23.41], [1.914, 4.818, 18.284], [0.15, 8.046, 14.243], [7.328, 3.416, 24.505], [3.341, 6.892, 22.931], [9.111, 7.01, 20.735], [3.683, 10.472, 20.579], [10.0, 8.662, 23.422], [3.334, 10.416, 22.934], [3.335, 3.403, 22.925], [3.374, 5.15, 24.885], [10.0, 1.664, 23.417], [0.933, 1.665, 24.947], [0.93, 5.165, 24.943], [7.331, 10.414, 24.513], [9.888, 10.08, 14.874], [2.035, 1.392, 20.43], [0.612, 3.414, 23.126], [2.085, 10.41, 24.522], [6.184, 8.66, 24.937], [0.613, 10.412, 23.139], [5.64, 3.242, 20.571], [4.016, 5.381, 18.211], [6.179, 5.163, 24.934], [10.057, 8.72, 21.405], [8.62, 5.171, 24.876], [8.844, 3.254, 20.661], [8.89, 7.323, 15.446], [8.824, 10.198, 19.833], [10.039, 1.684, 21.293], [2.083, 6.906, 24.516], [1.971, 7.039, 20.909], [3.485, 6.75, 19.666], [4.743, 1.664, 23.415], [5.716, 6.515, 18.741], [6.181, 1.669, 24.938], [1.883, 5.035, 21.248], [8.306, 6.388, 19.027], [4.752, 8.658, 23.412], [0.401, 10.452, 20.496], [5.859, 10.413, 23.128], [10.491, 3.704, 19.286], [2.084, 3.41, 24.514], [5.866, 6.909, 23.114], [5.268, 5.172, 21.313], [0.974, 0.562, 14.292], [8.62, 4.298, 17.235], [3.482, 7.476, 14.316], [3.143, 4.702, 12.801], [0.489, 3.586, 16.308], [1.374, 2.694, 12.816], [5.49, 0.627, 17.96], [5.25, 5.477, 14.245], [1.439, 5.793, 14.277], [2.906, 0.559, 12.394], [3.868, 3.77, 19.471], [3.402, 5.816, 14.455], [7.246, 8.119, 20.922], [8.06, 5.705, 14.376], [0.21, 4.691, 17.578], [3.297, 1.962, 14.5], [8.226, 8.797, 14.137], [0.807, 4.479, 11.081], [8.989, 3.071, 14.733], [9.555, 4.895, 11.204], [7.364, 6.695, 16.639], [5.34, 1.576, 13.556], [9.034, 0.492, 17.938], [3.413, 5.531, 16.241], [0.26, 0.109, 18.464], [7.303, 10.359, 17.731], [0.402, 6.878, 19.803], [8.72, 2.002, 18.689], [7.276, 5.396, 17.88]]}, "structure_after_r2SCAN": {"cell_angstrom": [10.5, 10.5, 30.0], "elements": "Si Si Si O Si O Si O O O O Si Si Si Si O O Si O Si Si O O Si O Si O O Si O O Si O Si O Si Si O Si Si Si O O O O O O O O Si O O O O Si O O O O O O O O O O O O O O O O O O Hf Hf O O O O O O O O O Hf O O O O O O O O Hf O O O Hf O Hf O O Hf O Hf Hf Hf O O O Hf O O Hf Hf O O Hf O O Hf Hf O O O Hf Hf O O Hf Hf O Hf O O O O Hf Hf O O Hf O O O O O O O O Mo O O O O Mo O O Mo O O O La Mo O La Mo O O O O O Mo", "tags": "10111100011101110101110110100110100001000111000001010100100100000101011121111211211122212221211122121122112222222211222211212111121121211212122111111111111111111111111111111", "positions_angstrom": [[2.083, 3.805, 11.821], [4.583, 10.281, 5.972], [3.021, 7.46, 11.032], [6.658, 5.588, 12.004], [9.837, 10.098, 10.519], [8.496, 3.917, 9.913], [7.96, 3.932, 8.358], [3.571, 0.845, 5.215], [2.392, 4.998, 7.477], [8.794, 9.713, 11.682], [6.009, 6.864, 9.561], [5.535, 6.028, 10.877], [2.43, 1.911, 5.731], [2.36, 10.503, 10.953], [4.54, 3.138, 10.273], [2.945, 0.78, 9.688], [4.439, 0.126, 7.575], [2.038, 1.466, 13.553], [9.932, 1.533, 7.231], [7.726, 9.886, 12.894], [6.63, 5.031, 13.561], [9.012, 3.847, 12.419], [4.771, 2.489, 8.753], [0.699, 6.915, 13.208], [5.007, 4.673, 10.211], [3.667, 1.329, 8.377], [2.979, 6.603, 9.656], [2.744, 3.464, 5.303], [8.448, 7.494, 6.529], [10.122, 6.101, 16.57], [5.576, 4.393, 17.185], [3.612, 7.319, 6.26], [0.745, 0.206, 11.044], [7.721, 10.218, 5.791], [0.664, 5.128, 5.611], [2.115, 6.365, 8.308], [6.062, 6.389, 7.998], [6.745, 3.429, 13.877], [2.249, 4.91, 5.852], [8.604, 1.15, 8.084], [9.87, 1.815, 5.627], [2.964, 9.03, 10.744], [10.339, 8.688, 9.922], [9.904, 6.291, 12.436], [9.361, 3.34, 5.29], [0.924, 1.578, 5.162], [7.606, 2.42, 7.9], [9.434, 7.773, 7.807], [8.337, 8.736, 5.489], [9.913, 7.307, 9.232], [4.711, 6.505, 7.138], [2.91, 3.242, 10.572], [7.852, 10.403, 7.404], [5.251, 2.331, 11.425], [9.651, 4.77, 6.033], [9.295, 4.494, 7.606], [0.636, 6.32, 8.922], [6.132, 10.405, 5.446], [3.072, 6.178, 5.203], [6.202, 10.057, 12.633], [4.128, 8.732, 5.673], [7.008, 7.414, 7.223], [8.808, 6.131, 5.699], [6.715, 4.896, 7.988], [2.352, 7.602, 7.269], [8.884, 6.429, 10.119], [8.712, 0.802, 5.048], [1.752, 7.253, 12.029], [2.51, 1.845, 7.359], [9.099, 0.672, 9.55], [4.439, 6.961, 11.652], [8.394, 0.688, 13.73], [8.332, 1.516, 24.68], [5.283, 6.921, 20.467], [7.082, 10.145, 20.849], [3.551, 0.006, 18.28], [4.262, 8.495, 21.159], [8.302, 3.267, 22.726], [9.218, 4.959, 21.142], [5.524, 10.078, 19.645], [0.648, 8.502, 24.754], [1.791, 9.056, 20.438], [7.02, 4.01, 19.509], [5.142, 0.63, 16.047], [4.457, 5.004, 23.21], [8.336, 8.509, 24.69], [8.3, 10.256, 22.734], [9.233, 8.941, 16.377], [5.577, 3.258, 22.914], [3.087, 1.509, 24.692], [8.305, 6.766, 22.724], [7.012, 1.74, 20.84], [0.332, 6.761, 22.924], [1.73, 3.338, 19.964], [5.506, 2.04, 18.438], [9.28, 1.055, 16.104], [3.088, 8.5, 24.68], [7.046, 6.758, 24.306], [4.362, 1.495, 21.124], [9.712, 5.013, 23.211], [1.72, 4.694, 18.136], [0.101, 8.062, 14.201], [7.041, 3.262, 24.306], [3.053, 6.738, 22.732], [8.888, 6.862, 20.545], [3.433, 10.322, 20.367], [9.712, 8.508, 23.223], [3.047, 10.261, 22.735], [3.048, 3.249, 22.726], [3.086, 4.996, 24.686], [9.713, 1.51, 23.218], [0.646, 1.51, 24.748], [0.643, 5.01, 24.744], [7.044, 10.26, 24.314], [9.792, 10.024, 14.766], [1.795, 1.234, 20.264], [0.325, 3.26, 22.928], [1.797, 10.256, 24.323], [5.897, 8.506, 24.738], [0.326, 10.257, 22.94], [5.408, 3.08, 20.369], [3.843, 5.229, 18.04], [5.891, 5.009, 24.735], [9.805, 8.58, 21.214], [8.333, 5.017, 24.677], [8.606, 3.106, 20.441], [8.76, 7.26, 15.334], [8.579, 10.025, 19.631], [9.774, 1.531, 21.101], [1.796, 6.752, 24.317], [1.769, 6.9, 20.704], [3.282, 6.619, 19.461], [4.456, 1.51, 23.216], [5.533, 6.337, 18.585], [5.894, 1.515, 24.739], [1.665, 4.894, 21.048], [8.105, 6.244, 18.851], [4.464, 8.504, 23.213], [0.16, 10.308, 20.319], [5.572, 10.259, 22.929], [10.282, 3.557, 19.094], [1.796, 3.256, 24.315], [5.578, 6.754, 22.915], [5.011, 5.018, 21.118], [0.855, 0.593, 14.219], [8.458, 4.183, 17.062], [3.428, 7.489, 14.247], [3.072, 4.732, 12.694], [0.347, 3.508, 16.139], [1.308, 2.706, 12.738], [5.24, 0.462, 17.765], [5.175, 5.464, 14.162], [1.374, 5.801, 14.18], [2.86, 0.581, 12.394], [3.652, 3.606, 19.282], [3.329, 5.824, 14.349], [7.009, 7.967, 20.73], [7.967, 5.63, 14.29], [0.036, 4.593, 17.423], [3.202, 2.011, 14.466], [8.141, 8.718, 13.999], [0.764, 4.516, 11.028], [8.872, 2.982, 14.64], [9.512, 4.925, 11.172], [7.204, 6.599, 16.483], [5.225, 1.475, 13.491], [8.811, 0.349, 17.775], [3.272, 5.481, 16.121], [0.047, 0.003, 18.315], [7.071, 10.244, 17.527], [0.185, 6.743, 19.624], [8.471, 1.864, 18.514], [7.085, 5.27, 17.684]]}, "run_times": ["melt and quench of 2 cells with the learned potential PET-MAD, 64 runs (173 atoms): 2,351 to 5,609 s each on 4 vCPUs (AMD EPYC, Intel Xeon).", "r²SCAN relaxation, 127 runs (173 atoms): 161 to 933 s each on 16 vCPUs (AMD EPYC, Intel Xeon).", "HSE06 single point, 4 runs (173 atoms): 524 to 1,061 s each on 16 vCPUs (AMD EPYC, Intel Xeon)."]}